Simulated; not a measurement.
{"formula": "HgGa4P4Se", "space_group": "R3m", "property": "point defect", "of": {"defect": "La on Hg's site"}, "method": {"name": "r²SCAN supercell at one k-point, searched from several starting structures in PBEsol, corrected for its size, and set against HSE06's band edges", "program": "VASP 6.6.1, with our DFT code for the band edges and the permittivity, and pydefect 0.10.1 for the correction"}, "notes": ["Charges from +1 to −1 were calculated, in a supercell of 70 atoms whose images lie 10.3 Å apart. There, at one mean-value k-point, away from Γ, VASP relaxed twelve defect structures with PBEsol, and then, with r²SCAN, the best at each charge that the defect held. A relaxation stops, often at its first step in the second functional, once it is predicted to gain under 4 meV more in the first or 8 meV in the second, and that gain is counted. One that runs out of steps may have up to 50 meV left. The size correction (after Kumagai and Oba) uses a static permittivity of 12.9 to 14.5 by axis.", "Where La has a partly filled d or f shell, its levels are less sure, since r²SCAN misplaces such a shell.", "This La has its usual valence at a charge of +1, so at −1 the last electrons may be trapped on the host's atoms beside it. Only the nearest neighbours are listed, so longer bonds may be left out.", "The remaining notes are on the crystal's structure and ground state.", "With spin–orbit coupling a gap in r²SCAN is usually too narrow, so it needn't be nearer the real one than the gap without."], "caution": "The crystal's structure or ground state is in some doubt; see the notes after the results.", "values": {"host_band_gap_eV": 1.63, "stable_charges": [1, -1], "transition_levels": [{"charges": "+1/-1", "above_valence_band_eV": 1.38, "below_conduction_band_eV": 0.25}], "formation_energy_with_fermi_level_at_valence_band_top_eV": {"+1": 1.5, "-1": 4.26}, "formation_energy_with_fermi_level_in_mid_gap_eV": 2.32, "growth_for_these_energies": {"favours_the_defect": "most", "chemical_potentials_from_elements_at_0_K_eV": {"La": -5.08, "Hg": 0.0}, "in_equilibrium_with": ["the phases into which the crystal would decompose, in its place", "elemental Hg", "solid GaP from the Materials Project", "solid HgP₂ (structure by analogy)", "solid HgGa₂Se₄ from the Materials Project", "solid La₃HgGaSe₇ (structure by analogy)"]}}, "structure": {"cell": {"a": 3.904, "c": 49.27}, "sites": [["Hg", "3a", 0, 0, 0], ["Ga", "3a", 0, 0, 0.1919], ["Ga", "3a", 0, 0, 0.398], ["Ga", "3a", 0, 0, 0.5885], ["Ga", "3a", 0, 0, 0.795], ["P", "3a", 0, 0, 0.0494], ["P", "3a", 0, 0, 0.2399], ["P", "3a", 0, 0, 0.4461], ["P", "3a", 0, 0, 0.843], ["Se", "3a", 0, 0, 0.6374]], "relaxed_in": "r²SCAN", "starting_structure": "a calculated one, made by putting other elements into a structure from the Materials Project or the Crystallography Open Database and relaxing it with the learned potential PET-OMat"}, "ground_state": {"method": "r²SCAN", "program": "our DFT code", "energy_above_hull_meV_per_atom": 29, "magnetic_order": "none"}, "notes_on_the_results": {"notes": ["Aligned by the mean electrostatic potential, HSE06's valence-band top lies 0.26 eV below r²SCAN's, and its conduction-band bottom 0.20 eV above r²SCAN's, whose gap is 1.18 eV with the supercell's settings. These values leave out spin–orbit coupling, which narrows the ground state's gap by 0.11 eV. Unless it is said below, a deep level stays put while those edges move, so its depth changes by that edge's shift.", "The level (+1/−1) takes more than one electron at once (negative U), and there the charge 0 lies 0.24 eV higher by a hydrogen-like estimate.", "At a charge of +1, it has 3 Se at 2.76 to 3.11 Å and 1 P at 2.86 Å, where Hg had 1 P at 2.43 Å and 3 Se at 2.68 Å, and lies 1.1 Å off the site. At a charge of −1, it has 4 Se at 2.80 to 3.13 Å and 1 P at 2.95 Å, where Hg had 1 P at 2.43 Å and 3 Se at 2.68 Å, and lies 1.2 Å off the site, and 2 Se atoms have moved 0.8 Å off their sites.", "These energies put the crystal 29 meV per atom above its competing phases of other formulas, which is within the functional's error, so it is taken as level with them, which narrows the chemical potentials' range or fixes them.", "The remaining notes are on the crystal's structure and ground state.", "Without spin–orbit coupling, a narrow gap in r²SCAN of a compound of Sb, Te, Hg or Tl can be too wide as well as too narrow."], "on_the_method": {"known_error": "Twenty donors' levels were 0.15 eV from measured ones on average, but the seven deeper than 0.1 eV were 0.4 off and the worst 1.4; formation energies were 0.5 eV off for Schottky and Frenkel pairs, nearly all in halides, and a like calculation of neutral oxygen vacancies was 0.8 eV off."}}, "run_times": {"this_property": ["Our DFT code, r²SCAN single point (10 atoms, 49 k-points): 11 s on 4 vCPUs (AMD EPYC).", "Our DFT code, HSE06 single point with band energies (10 atoms, 100 k-points, bands at 2 k-points): 40 min on 16 vCPUs (AMD EPYC).", "Our DFT code, r²SCAN single point with band energies (10 atoms, 121 k-points, bands at 4 k-points): 13 s on 4 vCPUs (AMD EPYC).", "Our DFT code, r²SCAN DFPT Γ-point phonons, permittivity and Born charges with their ground state (10 atoms, 128 k-points, 1,024-point k-mesh for the density and further k-points of its own for the field's response): 2.3 min on 16 vCPUs (AMD EPYC).", "pydefect, finite-size charge corrections, 10 runs: 2 to 3 s each on 4 vCPUs (AMD EPYC), summing to 25 s.", "Its runs, timed or not, include those on the perfect crystal, and any on an element, but not those behind its hull of competing phases."]}}